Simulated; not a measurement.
{"defect": "a vacancy of O", "passivant": "H and OH", "place": "0.8 Å into the Si from interface 1, Si(001) under SiO₂", "stack": "SiO₂ on Si(001) (model 2)", "series": ["the passivants of one O vacancy (at O238, a vacancy of O) in a stack of SiO₂ on Si(001) (model 2), by the passivant"], "model": "The clean cell has 257 atoms and is 12.2 × 12.2 Å in the plane. It repeats 18 Å of Si and 12 Å of amorphous SiO₂, with no vacuum. In the plane the Si has r²SCAN's lattice constant (a = 5.444 Å). The film is one small, fully bonded network of about 2.2 g/cm³, which stands in for the glass. The channel's atoms with one, two and three bonds to O number 5, 4 and 3 at interface 1, and 3, 4 and 5 at interface 2. The cell is one of 48 networks that were annealed by switching bonds under a model of springs, with six H atoms on chosen sorts of site. The learned potential PET-MAD relaxed the lowest, and r²SCAN chose among eight for a low energy, a clean gap, a small field in the channel and a usual density. The cell was aged until 47 anneals and pushes with PET-MAD proposed nothing that r²SCAN put 0.01 eV lower. r²SCAN then relaxed its atoms and its period. A real interface has many local structures, and this is only one.", "method": "Plane-wave PAW DFT in our DFT code, with waves that fade out about a cutoff of 510 eV and end at 561, the one k-point (¼, ¼, ¼) and 0.01 eV of Gaussian smearing. The meta-GGA r²SCAN and the screened hybrid HSE06 each relaxed all the atoms, at a fixed lattice. The learned potential PET-MAD, which knows no charge, relaxed 46 starts of the bare defect and 62 with the passivant, and proposed their forms. Rough neutral single points, and then the relaxed states' orbitals, suggested which charges could be stable with the Fermi level between about -1.6 and 2.7 eV on HSE06's scale below. No charge past ±4 was tried, nor past ±2 in a cell that differs from the clean one only by an O atom or an added H. r²SCAN relaxed the likeliest forms, and any that were built by rule, with the charge +2, +1, 0, −1 or −2 when bare and +2, +1, 0, −1 or −2 with the passivant. In each charge that the bare defect or the passivated one held, it also relaxed any new form among the lowest two that another learned potential found from those forms and 32 or more distortions. For the bare and the passivated defect that search had two rounds, whose starts and forms are counted together, repeats included. The second had more and other distortions, and handed up to twice as many forms to r²SCAN. HSE06 relaxed the lowest of them, and further starts. Each charge's lowest state was then solved again with a free spin and a search for lower electronic states. A charge counts only if it stays at the defect, and its periodic images are removed by this study's own solution of Komsa and Pasquarello's model for layered dielectrics. The single points are only of the charges that HSE06 holds. So small a cell can't show a shallow level. A layer's band edges are calculated apart, in the same functional on a k-mesh, and lined up by the potential at its inner atoms. They are the bulk material's, and lack a thin layer's confinement, though a monolayer's are those of the lone sheet. A crystal's have r²SCAN's shift from spin–orbit coupling, which nothing else has, and a glass's lie in the tails of its bands. No energy has vibrations or temperature.", "known_errors": "Against 10 measured activation energies of H₂'s reaction with dangling bonds and of the H's loss, with zero-point terms, HSE06 was 0.35 eV off on average (16% of their size). That missed our marks, but beat predicting no change between like cases. The others' mean misses were: HISS 0.36 eV (17%), r²SCAN 0.39 eV (18%). At the Si and Ge of a channel, its barriers counted from H₂ in the gas were on average 0.33 eV too low (21%), and its energies to free an H atom 0.48 eV too high (18%). Some of the measured barriers count from H₂ dissolved in the oxide, which could move that first error by 0.1 eV (6%) either way. Those are all in Si, SiGe, SiC or SiO₂, and no other material's, passivant's or step's energy was checked. r²SCAN's anharmonic X–H stretches were on average 2.6% from 12 measured ones, some of them on free surfaces. That failed our check, as it did no better between like cases than predicting no change. Against 10 measured levels of dangling bonds at Si and SiC under SiO₂, HSE06 was 0.58 eV off on average (28% of the gap). That failed our check, as it did no better between like cases than predicting no change. On Si its +1/0 levels were on average 0.31 eV too low (28%), and its 0/−1 levels 0.13 eV too high (12%). On SiC those of a C adatom over a second-layer C, which may not be the measured centre, were 2.01 eV too high (62%). Against 46 measured levels of main-group defects in bulk crystals, placed in the middle of such stacks' channels, HSE06 gave a value for 43, and was 0.13 eV off on average (7% of the gap). That missed our marks, but beat predicting no change between like cases. Against 24 measured levels of transition metals placed likewise, HSE06 was 0.18 eV off on average (13% of the gap). That passed our check. Against 9 measured levels in insulators, which are less surely assigned, HSE06 gave a value for 7, and was 0.54 eV off on average (8% of the insulator's calculated gap), mostly too low. That missed our marks, but beat predicting no change between like cases. Against 36 measured valence offsets at insulators, HSE06 was 0.73 eV off on average (36% of their size), mostly too low. That missed our marks, but beat predicting no change between like cases. HSE06's isotropic hyperfine couplings were a median of 22% from 9 measured ones. That missed our marks, but beat predicting no change between like cases. This stack's HSE06 barrier for holes from Si into amorphous SiO₂, as a mean over its interfaces, is 0.73 eV (16%) under the median of 4 laboratories' measurements. This stack's HSE06 barrier for electrons from the valence edge of Si into amorphous SiO₂, as a mean over its interfaces, is 0.51 eV (12%) under the median of 2 laboratories' measurements. A 4×4 k-mesh moved r²SCAN's formation energies of seven defects by up to 0.03 eV (about 1%) in a stack on Si that is 12 Å wide, and a Si vacancy's by 0.18 eV (about 5%) in one of 11 Å. The search for forms had one round unless the method says two, and it can miss a lower one, above all in a glass. After one round, a harder search put some charge over 0.1 eV lower in r²SCAN in 18 of 70 random defects, by 0.55 eV on average (19% of those formation energies) and up to 1.3. After two, a third round did so in 8 of 50 others, by 0.47 eV on average (23% of those formation energies) and up to 1.0. A state with fewer than two unpaired electrons had our DFT code's light search for lower electronic states, and its standard one lowered none of 180 such states. In 139 defects, VASP's r²SCAN levels on the same structures differed by 0.02 eV on average (0.8% of the first layer's HSE06 gap). In 73 cases drawn at random, a wider search from another seed found a passivated form over 0.1 eV lower in r²SCAN for 21, by up to 3.44 eV (74% of its binding energy). In 69 cases, VASP's r²SCAN binding energy on the same structures differed by 0.03 eV on average (0.5%).", "notes": ["In each charge the search preferred forms in which each group stays whole. One with other bonds can be lower.", "Bare: Other charges were tried only in r²SCAN, which gave none that HSE06 took up. This cell can't show a shallow level.", "With the passivant: In HSE06's charge −1 and −2 the defect's rebonding has left Si116 short of a bond, about 5 Å away and 2.3 Å into the Si from interface 1, Si(001) under SiO₂. A carrier on such an atom counts as staying at the defect, but the place given and the model of the images don't follow it there. ", "With the passivant: At a level outside the gap of Si, one of the two charges would in time give its carrier to those bands. It stays at the defect here, since this thin cell's gap is wider or its own atoms hold it."], "conventions": "Edges, levels and orbitals count from each functional's own valence edge of Si, where that layer comes nearest to the bare defect. A built-in field makes that edge vary with depth, which moves any energy that changes the charge. A binding energy is what it takes to remove the passivant, and a reaction energy is negative where passivation gives energy off. An energy at an edge or at mid-gap has the Fermi level there in Si, and each defect in its lowest held charge. Atoms keep their numbers in the clean stack, added ones follow those, and z runs across the layers. Each near atom is at its periodic image nearest the defect, so a bond may cross the cell's edge. An IAO charge is an atom's charge in our DFT code's intrinsic atomic orbitals.", "band_edges_eV": {"HSE06": {"Si": {"valence": 0.0, "conduction": 1.13}, "amorphous SiO₂": {"valence": -3.76, "conduction": 3.71}}, "HISS": {"Si": {"valence": 0.0, "conduction": 1.41}, "amorphous SiO₂": {"valence": -4.24, "conduction": 4.3}}, "TASK": {"Si": {"valence": 0.0, "conduction": 1.0}, "amorphous SiO₂": {"valence": -3.48, "conduction": 5.02}}, "r²SCAN": {"Si": {"valence": 0.0, "conduction": 0.76}, "amorphous SiO₂": {"valence": -3.16, "conduction": 3.2}}, "G₀W₀ from HSE06, in the bulk crystal, on HSE06's scale, with no like correction to the defect's levels": {"known_error": "G₀W₀'s edges aren't shown to be better than the hybrids'. It has no vertex terms or vibrations, its gap of Si is 1.41 eV, or 26% over the 1.12 measured at room temperature, and a start from r²SCAN made seven crystals' gaps 6 to 15% narrower.", "Si": {"valence": -0.55, "conduction": 0.86}}}, "binding_energy_eV": {"against a free H atom and a free OH radical": {"with both in charge 0": {"HSE06": 5.93, "HISS": 6.14, "r²SCAN": 6.24}, "at the valence edge": {"HSE06": 5.93, "HISS": 6.14, "r²SCAN": 6.24}, "at mid-gap": {"HSE06": 5.93, "HISS": 6.14, "r²SCAN": 6.24}, "at the conduction edge": {"HSE06": 5.93, "HISS": 6.14, "r²SCAN": 6.24}}}, "reaction_energy_at_mid-gap_eV": {"exchanging atoms with H₂ molecules and O₂ molecules": {"HSE06": -3.28, "HISS": -3.65, "r²SCAN": -3.46}, "from H₂O": {"HSE06": -0.66, "HISS": -0.89, "r²SCAN": -0.97}}, "effect on the gap of Si": {"bare, it is neutral across the gap; with the passivant, it is neutral across the gap": ["HSE06", "HISS", "TASK", "r²SCAN"]}, "lowest_held_charges_as_the_Fermi_level_rises_through_that_gap": {"bare": {"HSE06": ["0"], "HISS": ["0"], "TASK": ["0"], "r²SCAN": ["0"]}, "passivated": {"HSE06": ["0"], "HISS": ["0"], "TASK": ["0"], "r²SCAN": ["0"]}}, "charge_transition_levels_eV": {"bare": "No deep level was found.", "passivated": {"+2/+1, which are never the lowest together in HSE06": {"HSE06": 0.3, "HISS": 0.47, "TASK": 0.04, "r²SCAN": 0.02}, "+2/0": {"HSE06": -0.41, "HISS": -0.3, "TASK": -0.8, "r²SCAN": -0.67}, "+1/0, which are never the lowest together in HSE06": {"HSE06": -1.12, "HISS": -1.07, "TASK": -1.63, "r²SCAN": -1.36}, "0/−1, which are never the lowest together in HSE06": {"HSE06": 3.22, "HISS": 3.64, "TASK": 3.25, "r²SCAN": 2.86}, "0/−2": {"HSE06": 2.28, "HISS": 2.67, "TASK": 2.14, "r²SCAN": 1.96}, "−1/−2, which are never the lowest together in HSE06": {"r²SCAN": 1.06}}}, "agreement_of_the_functionals": {"spread_of_the_binding_energy_at_mid-gap": "0.31 eV, or 5% of HSE06's binding energy", "all_give_the_reaction_with_the_elements_one_sign": true}, "bare_at_mid-gap_in_HSE06": [{"charge": "0", "net_spin_moment_mu_B": 0, "atoms": [{"atom": "Si5", "bonds_angstrom": {"O226": 1.641, "Si111": 2.443, "Si128": 2.445, "Si120": 2.478}, "bond_angles_degrees": [98.3, 110.1, 110.7, 111.8, 112.5, 112.8], "iao_charge": 0.57, "iao_charge_in_the_clean_stack": 1.03}, {"atom": "Si128", "bonds_angstrom": {"Si131": 2.334, "Si119": 2.346, "Si114": 2.385, "Si5": 2.445}, "bond_angles_degrees": [94.9, 98.4, 105.4, 108.9, 113.0, 136.3], "iao_charge": -0.15, "iao_charge_in_the_clean_stack": 0.49}], "distances_across_the_defect_angstrom": {"Si5–Si128": 2.45}, "new_bonds_angstrom": {"Si5–Si128": 2.45}, "largest_move_of_a_host_atom_angstrom": {"within 5 Å": 0.74, "beyond": 0.49}, "included_correction_for_periodic_images_eV": 0.0}], "passivated_in_HSE06": [{"charge": "+2", "net_spin_moment_mu_B": 0, "atoms": [{"atom": "H258", "bonds_angstrom": {"Si111": 1.652, "Si5": 1.654}, "bond_angles_degrees": [145.8], "iao_charge": -0.13}, {"atom": "O259", "bonds_angstrom": {"H260": 0.982, "Si131": 1.766, "Si128": 1.787}, "bond_angles_degrees": [110.7, 119.7, 124.8], "iao_charge": -0.73}, {"atom": "H260", "bonds_angstrom": {"O259": 0.982}, "iao_charge": 0.43}, {"atom": "Si5", "bonds_angstrom": {"O226": 1.614, "H258": 1.654, "Si128": 2.396, "Si120": 2.401}, "bond_angles_degrees": [98.9, 101.7, 106.2, 109.6, 116.5, 121.0], "iao_charge": 0.74, "iao_charge_in_the_clean_stack": 1.03}, {"atom": "Si128", "bonds_angstrom": {"O259": 1.787, "Si119": 2.319, "Si114": 2.383, "Si5": 2.396}, "bond_angles_degrees": [96.6, 103.5, 104.6, 111.2, 118.5, 120.1], "iao_charge": 0.38, "iao_charge_in_the_clean_stack": 0.49}, {"atom": "Si111", "bonds_angstrom": {"H258": 1.652, "Si102": 2.348, "Si101": 2.388, "Si127": 2.425}, "bond_angles_degrees": [96.9, 101.3, 101.4, 110.6, 114.4, 129.4], "iao_charge": 0.15, "iao_charge_in_the_clean_stack": -0.12}, {"atom": "Si131", "bonds_angstrom": {"O221": 1.584, "O191": 1.597, "O259": 1.766, "Si123": 2.407}, "bond_angles_degrees": [96.1, 102.2, 108.3, 110.3, 114.6, 122.9], "iao_charge": 1.43, "iao_charge_in_the_clean_stack": 1.05}], "distances_across_the_defect_angstrom": {"Si5–Si128": 2.4}, "new_bonds_angstrom": {"Si5–Si128": 2.4, "Si5–H258": 1.65, "Si111–H258": 1.65, "Si128–O259": 1.79, "Si131–O259": 1.77, "O259–H260": 0.98}, "broken_bonds_angstrom": {"Si5–Si111": 3.16, "Si128–Si131": 3.15}, "largest_move_of_a_host_atom_angstrom": {"within 5 Å": 1.05, "beyond": 0.91}, "localised_orbitals": [{"eV": 0.36, "spin": "both", "filling": 0.0, "share_on_the_near_atoms": 0.65, "largest_shares": {"Si5": 0.14, "Si111": 0.12, "H258": 0.08, "Si128": 0.07}}], "included_correction_for_periodic_images_eV": 0.32}, {"charge": "+1", "net_spin_moment_mu_B": 1, "atoms": [{"atom": "H258", "bonds_angstrom": {"Si111": 1.566}, "iao_charge": -0.11}, {"atom": "O259", "bonds_angstrom": {"H260": 0.98, "Si131": 1.748, "Si128": 1.802}, "bond_angles_degrees": [111.9, 117.0, 127.3], "iao_charge": -0.74}, {"atom": "H260", "bonds_angstrom": {"O259": 0.98}, "iao_charge": 0.42}, {"atom": "Si5", "bonds_angstrom": {"O226": 1.632, "Si120": 2.316, "Si128": 2.317}, "bond_angles_degrees": [112.3, 119.8, 123.8], "iao_charge": 0.54, "iao_charge_in_the_clean_stack": 1.03}, {"atom": "Si128", "bonds_angstrom": {"O259": 1.802, "Si119": 2.293, "Si5": 2.317, "Si114": 2.383}, "bond_angles_degrees": [94.7, 104.0, 104.9, 108.7, 120.2, 122.0], "iao_charge": 0.36, "iao_charge_in_the_clean_stack": 0.49}, {"atom": "Si111", "bonds_angstrom": {"H258": 1.566, "Si102": 2.354, "Si101": 2.377, "Si127": 2.4}, "bond_angles_degrees": [99.7, 100.7, 102.1, 108.5, 113.9, 128.4], "iao_charge": 0.07, "iao_charge_in_the_clean_stack": -0.12}, {"atom": "Si131", "bonds_angstrom": {"O221": 1.586, "O191": 1.602, "O259": 1.748, "Si123": 2.405}, "bond_angles_degrees": [96.2, 103.5, 107.3, 111.5, 113.5, 122.5], "iao_charge": 1.43, "iao_charge_in_the_clean_stack": 1.05}], "distances_across_the_defect_angstrom": {"Si5–Si128": 2.32}, "new_bonds_angstrom": {"Si5–Si128": 2.32, "Si111–H258": 1.57, "Si128–O259": 1.8, "Si131–O259": 1.75, "O259–H260": 0.98}, "broken_bonds_angstrom": {"Si5–Si111": 3.32, "Si128–Si131": 3.18}, "largest_move_of_a_host_atom_angstrom": {"within 5 Å": 1.05, "beyond": 0.87}, "hirshfeld_spins": {"Si5": 0.31, "Si111": 0.1, "Si128": 0.09, "Si120": 0.07}, "hyperfine_couplings_MHz": [{"atom": "Si5", "isotope": "Si-29", "isotropic": -85.1, "principal_values": [-167.4, -44.4, -43.5]}, {"atom": "Si111", "isotope": "Si-29", "isotropic": -96.8, "principal_values": [-124.9, -83.3, -82.1]}, {"atom": "H258", "isotope": "H-1", "isotropic": -37.9, "principal_values": [-49.7, -48.1, -15.8]}, {"atom": "O259", "isotope": "O-17", "isotropic": -30.4, "principal_values": [-32.8, -29.2, -29.1]}], "localised_orbitals": [{"eV": 0.06, "spin": "up", "filling": 1.0, "share_on_the_near_atoms": 0.7, "largest_shares": {"Si5": 0.24, "H258": 0.08, "Si128": 0.07, "Si111": 0.06}}, {"eV": 0.95, "spin": "down", "filling": 0.0, "share_on_the_near_atoms": 0.59, "largest_shares": {"Si5": 0.15, "Si128": 0.08, "H258": 0.06, "Si111": 0.05}}], "included_correction_for_periodic_images_eV": 0.1}, {"charge": "0", "net_spin_moment_mu_B": 0, "atoms": [{"atom": "H258", "bonds_angstrom": {"Si120": 1.463}, "iao_charge": -0.12}, {"atom": "O259", "bonds_angstrom": {"H260": 0.968, "Si5": 1.652}, "bond_angles_degrees": [114.9], "iao_charge": -0.85}, {"atom": "H260", "bonds_angstrom": {"O259": 0.968}, "iao_charge": 0.38}, {"atom": "Si5", "bonds_angstrom": {"O226": 1.63, "O259": 1.652, "Si128": 2.345, "Si111": 2.433}, "bond_angles_degrees": [88.8, 105.4, 106.3, 110.3, 116.1, 124.3], "iao_charge": 1.05, "iao_charge_in_the_clean_stack": 1.03}, {"atom": "Si128", "bonds_angstrom": {"Si119": 2.317, "Si131": 2.325, "Si5": 2.345, "Si114": 2.362}, "bond_angles_degrees": [94.4, 97.8, 112.4, 112.9, 117.2, 119.1], "iao_charge": -0.14, "iao_charge_in_the_clean_stack": 0.49}, {"atom": "Si120", "bonds_angstrom": {"H258": 1.463, "O256": 1.661, "Si107": 2.361, "Si109": 2.369}, "bond_angles_degrees": [104.4, 108.1, 108.7, 110.7, 112.0, 112.6], "iao_charge": 0.67, "iao_charge_in_the_clean_stack": 0.48}], "distances_across_the_defect_angstrom": {"Si5–Si128": 2.35}, "new_bonds_angstrom": {"Si5–Si128": 2.35, "Si5–O259": 1.65, "Si120–H258": 1.46, "O259–H260": 0.97}, "broken_bonds_angstrom": {"Si5–Si120": 3.95}, "largest_move_of_a_host_atom_angstrom": {"within 5 Å": 1.36, "beyond": 0.63}, "included_correction_for_periodic_images_eV": 0.0, "near_atoms_angstrom": {"Si5": [0.18, 0.16, -0.54], "O226": [0.7, 0.38], "O259": [1.41, -0.18, 0.51], "H260": [1.3, 0.19, 1.4], "Si128": [0.35, -2.03, -1.36], "H258": [-2.46, 0.71, -1.25], "Si153": [-1.88, 1.86, 1.12], "Si111": [1.08, 1.73, -2.16], "O202": [1.42, 1.37, 2.69], "O207": [-0.5, -0.17, 3.52], "Si170": [-0.04, 1.37, 3.44], "Si127": [3.15, 1.71, -0.97], "O254": [3.02, 2.11, 0.64], "Si131": [1.27, -3.51, 0.18], "O211": [-1.71, 3.3, 0.4], "Si114": [2.3, -1.61, -2.62], "O215": [-3.44, 1.44, 1.15], "Si120": [-3.24, 0.53, -2.47], "O221": [2.75, -2.99, 0.64], "Si1": [2.93, 1.85, 2.24], "Si119": [-1.46, -2.95, -2.49], "Si168": [3.97, -0.54, -1.29], "Si109": [-2.17, -1.13, -3.78], "O243": [4.05, 0.78, 2.71], "O256": [-4.74, 0.06, -1.94], "Si107": [-3.32, 2.59, -3.63]}}, {"charge": "−1", "net_spin_moment_mu_B": 1, "atoms": [{"atom": "H258", "bonds_angstrom": {"Si5": 1.502}, "iao_charge": -0.15}, {"atom": "O259", "bonds_angstrom": {"H260": 0.967, "Si127": 1.695}, "bond_angles_degrees": [115.9], "iao_charge": -0.84}, {"atom": "H260", "bonds_angstrom": {"O259": 0.967}, "iao_charge": 0.39}, {"atom": "Si5", "bonds_angstrom": {"H258": 1.502, "O226": 1.674, "Si120": 2.362, "Si111": 2.393}, "bond_angles_degrees": [94.7, 99.5, 104.5, 110.2, 116.2, 125.6], "iao_charge": 0.56, "iao_charge_in_the_clean_stack": 1.03}, {"atom": "Si128", "bonds_angstrom": {"Si131": 2.297, "Si119": 2.33, "Si114": 2.331}, "bond_angles_degrees": [102.8, 112.4, 116.8], "iao_charge": -0.07, "iao_charge_in_the_clean_stack": 0.49}, {"atom": "Si116", "bonds_angstrom": {"Si105": 2.356, "Si126": 2.42, "Si103": 2.429}, "bond_angles_degrees": [98.9, 101.4, 108.0], "iao_charge": -0.25, "iao_charge_in_the_clean_stack": -0.04}, {"atom": "Si127", "bonds_angstrom": {"O254": 1.653, "O259": 1.695, "Si168": 2.384, "Si111": 2.415}, "bond_angles_degrees": [91.8, 96.6, 99.9, 114.4, 118.2, 124.0], "iao_charge": 0.98, "iao_charge_in_the_clean_stack": 0.61}], "distances_across_the_defect_angstrom": {"Si5–Si128": 3.99}, "new_bonds_angstrom": {"Si5–H258": 1.5, "O259–H260": 0.97}, "broken_bonds_angstrom": {"Si116–Si127": 3.13}, "largest_move_of_a_host_atom_angstrom": {"within 5 Å": 0.88, "beyond": 0.17}, "hirshfeld_spins": {"Si128": 0.52}, "hyperfine_couplings_MHz": [{"atom": "Si128", "isotope": "Si-29", "isotropic": -351.0, "principal_values": [-481.6, -287.8, -283.8]}, {"atom": "O259", "isotope": "O-17", "isotropic": -52.2, "principal_values": [-66.5, -45.1, -45.0]}, {"atom": "Si110", "isotope": "Si-29", "isotropic": -44.7, "principal_values": [-55.4, -40.1, -38.6]}, {"atom": "Si131", "isotope": "Si-29", "isotropic": 24.7, "principal_values": [19.9, 26.6, 27.6]}], "localised_orbitals": [{"eV": 0.26, "spin": "up", "filling": 1.0, "share_on_the_near_atoms": 0.43, "largest_shares": {"Si128": 0.19, "Si116": 0.16, "Si119": 0.04}}, {"eV": 0.37, "spin": "up", "filling": 1.0, "share_on_the_near_atoms": 0.44, "largest_shares": {"Si128": 0.19, "Si116": 0.17, "Si119": 0.03, "O259": 0.03}}], "included_correction_for_periodic_images_eV": 0.05}, {"charge": "−2", "net_spin_moment_mu_B": 0, "atoms": [{"atom": "H258", "bonds_angstrom": {"Si5": 1.51}, "iao_charge": -0.17}, {"atom": "O259", "bonds_angstrom": {"H260": 0.976, "Si127": 1.667}, "bond_angles_degrees": [119.2], "iao_charge": -0.86}, {"atom": "H260", "bonds_angstrom": {"O259": 0.976}, "iao_charge": 0.35}, {"atom": "Si5", "bonds_angstrom": {"H258": 1.51, "O226": 1.654, "Si120": 2.364, "Si111": 2.392}, "bond_angles_degrees": [94.1, 97.6, 103.8, 114.0, 115.0, 124.8], "iao_charge": 0.59, "iao_charge_in_the_clean_stack": 1.03}, {"atom": "Si128", "bonds_angstrom": {"Si131": 2.301, "Si119": 2.317, "Si114": 2.36}, "bond_angles_degrees": [94.6, 105.8, 110.8], "iao_charge": -0.42, "iao_charge_in_the_clean_stack": 0.49}, {"atom": "Si116", "bonds_angstrom": {"Si105": 2.357, "Si126": 2.418, "Si103": 2.423}, "bond_angles_degrees": [99.3, 101.5, 107.8], "iao_charge": -0.24, "iao_charge_in_the_clean_stack": -0.04}, {"atom": "Si127", "bonds_angstrom": {"O254": 1.664, "O259": 1.667, "Si168": 2.391, "Si111": 2.441}, "bond_angles_degrees": [92.7, 94.8, 103.4, 110.5, 120.0, 125.1], "iao_charge": 0.99, "iao_charge_in_the_clean_stack": 0.61}], "distances_across_the_defect_angstrom": {"Si5–Si128": 3.69}, "new_bonds_angstrom": {"Si5–H258": 1.51, "Si127–O259": 1.67, "O259–H260": 0.98}, "broken_bonds_angstrom": {"Si116–Si127": 3.1}, "largest_move_of_a_host_atom_angstrom": {"within 5 Å": 0.85, "beyond": 0.35}, "localised_orbitals": [{"eV": 0.84, "spin": "both", "filling": 1.0, "share_on_the_near_atoms": 0.62, "largest_shares": {"Si128": 0.3, "H260": 0.08, "Si131": 0.05}}], "included_correction_for_periodic_images_eV": 0.25}], "hydrogen's_vibrations_in_r²SCAN": {"charge": "0", "stretches_with_only_that_bond's_atoms_moving_per_cm": [{"bond": "Si120–H258", "length_angstrom": 1.464, "with_H": {"harmonic": 2364, "anharmonic_fundamental": 2315}, "with_D": {"harmonic": 1701, "anharmonic_fundamental": 1675}}, {"bond": "O259–H260", "length_angstrom": 0.97, "with_H": {"harmonic": 3586, "anharmonic_fundamental": 3343}, "with_D": {"harmonic": 2610, "anharmonic_fundamental": 2482}}]}, "higher_forms_with_the_passivant": {"charge +2": {"HSE06": [{"eV_higher": 0.08, "net_spin_moment_mu_B": 0, "new_bonds_angstrom": {"Si5–H258": 1.56, "Si5–O259": 1.74, "Si120–H258": 1.78, "Si128–O259": 1.84, "O259–H260": 0.97}, "broken_bonds_angstrom": {"Si5–Si120": 3.3}}], "r²SCAN": [{"eV_higher": 0.07, "net_spin_moment_mu_B": 0, "new_bonds_angstrom": {"Si5–H258": 1.58, "Si5–O259": 1.75, "Si120–H258": 1.75, "Si128–O259": 1.85, "O259–H260": 0.97}, "broken_bonds_angstrom": {"Si5–Si120": 3.28}}, {"eV_higher": 0.21, "net_spin_moment_mu_B": 0, "new_bonds_angstrom": {"Si5–H258": 1.61, "Si5–O259": 1.76, "Si111–H258": 1.78, "Si128–O259": 1.85, "O259–H260": 0.98}, "broken_bonds_angstrom": {"Si5–Si111": 3.36}}]}, "charge +1": {"HSE06": [{"eV_higher": 0.07, "net_spin_moment_mu_B": 1, "new_bonds_angstrom": {"Si5–H258": 1.49, "Si5–O259": 1.79, "Si128–O259": 1.84, "O259–H260": 0.97}, "broken_bonds_angstrom": {"Si5–Si111": 3.58}}], "r²SCAN": [{"eV_higher": 0.08, "net_spin_moment_mu_B": 1, "new_bonds_angstrom": {"Si5–H258": 1.5, "Si5–O259": 1.79, "Si128–O259": 1.85, "O259–H260": 0.97}, "broken_bonds_angstrom": {"Si5–Si111": 3.57}}]}, "charge 0": {"r²SCAN": [{"eV_higher": 0.18, "net_spin_moment_mu_B": 0, "new_bonds_angstrom": {"Si5–Si128": 2.43, "Si5–O259": 1.64, "Si111–H258": 1.49, "O259–H260": 0.96}, "broken_bonds_angstrom": {"Si5–Si111": 3.86}}, {"eV_higher": 0.25, "net_spin_moment_mu_B": 0, "new_bonds_angstrom": {"Si5–Si128": 2.44, "Si5–O259": 1.63, "Si111–H258": 1.49, "O259–H260": 0.96}, "broken_bonds_angstrom": {"Si5–Si111": 3.86}}, {"eV_higher": 0.56, "net_spin_moment_mu_B": 0, "new_bonds_angstrom": {"Si5–H258": 1.5, "Si128–O259": 1.66, "O259–H260": 0.96}}, {"eV_higher": 0.72, "net_spin_moment_mu_B": 0, "new_bonds_angstrom": {"Si5–O259": 1.66, "Si128–H258": 1.48, "O259–H260": 0.96}}, {"eV_higher": 0.84, "net_spin_moment_mu_B": 0, "new_bonds_angstrom": {"Si5–O259": 1.66, "Si128–H258": 1.49, "O259–H260": 0.96}}, {"eV_higher": 1.73, "net_spin_moment_mu_B": 0, "new_bonds_angstrom": {"Si5–Si128": 2.32, "Si111–H258": 1.48, "Si128–O259": 1.83, "Si131–O259": 1.73, "O259–H260": 0.98}, "broken_bonds_angstrom": {"Si5–Si111": 4.03, "Si128–Si131": 3.25}}]}}, "run_times": ["r²SCAN relaxation in our DFT code, 13 runs (256 to 257 atoms): 65 to 368 s each on 16 vCPUs (AMD EPYC).", "search of the defect's forms with the learned potential PET-MAD, 4 runs (256 to 259 atoms): 298 to 957 s each on 16 vCPUs (AMD EPYC).", "r²SCAN single point with a search for lower states in our DFT code, 2 runs (256 to 257 atoms): 113 to 127 s each on 16 vCPUs (AMD EPYC).", "r²SCAN rough single points on the proposed forms in our DFT code, 5 runs (256 to 259 atoms): 35 to 165 s each on 16 vCPUs (AMD EPYC, Intel Xeon).", "relaxations with a learned potential, and not DFT, 12 runs (256 to 259 atoms): 5 to 15 s each on one shared H100.", "HSE06 relaxation in our DFT code (257 atoms): 22 s on one H200.", "HSE06 single point with a search for lower states in our DFT code (257 atoms): 37 s on one H200.", "HSE06 relaxation in our DFT code (256 atoms): 215 s on 16 vCPUs (AMD EPYC).", "HSE06 single point with a search for lower states in our DFT code (256 atoms): 448 s on 32 vCPUs (AMD EPYC).", "HISS single point with a search for lower states in our DFT code (256 atoms): 455 s on 32 vCPUs (AMD EPYC).", "HISS single point with a search for lower states in our DFT code (257 atoms): 46 s on one H200.", "TASK single point with a search for lower states in our DFT code, 2 runs (256 to 257 atoms): 110 to 122 s each on 16 vCPUs (AMD EPYC).", "r²SCAN relaxation in our DFT code, 40 runs (257 to 259 atoms): 11 to 24 s each on one H100.", "r²SCAN single point with a search for lower states in our DFT code, 8 runs (259 atoms): 11 to 14 s each on one H100.", "HSE06 relaxation in our DFT code, 7 runs (259 atoms): 15 to 28 s each on one H100.", "HSE06 single point with a search for lower states in our DFT code, 5 runs (259 atoms): 34 to 38 s each on one H100.", "HISS single point with a search for lower states in our DFT code, 5 runs (259 atoms): 48 to 51 s each on one H100.", "TASK single point with a search for lower states in our DFT code, 5 runs (259 atoms): 11 to 14 s each on one H100.", "r²SCAN displacements of hydrogen in our DFT code (259 atoms): 812 s on 16 vCPUs (AMD EPYC 9755)."]}